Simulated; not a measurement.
{"formula": "K3YSc2S6", "space_group": "C2/m", "property": "relaxed structure and formation energy", "method": {"name": "r²SCAN", "program": "dft", "known_error": "On compounds other than oxides and halides in our tests, it missed measured formation enthalpies by 0.06 eV per atom and volumes by 1.6% on average. Its competing phases and elements may have used any of our builds. Put on one zero, their energies agreed within 0.13 meV per atom in nine of ten, but about one magnetic run in fifty ended in another state."}, "notes": ["A learned potential took the relaxation's first steps, and DFT finished it. No distortion of lower symmetry was looked for, except any that an order of spins or orbitals brings, so the crystal may be unstable against one.", "The hull is built from a list of measured and predicted phases of these elements, in the same method. Most of those were relaxed by a learned potential and then loosely by DFT, which in a few left the potential's cell as it was.", "In our tests the cohesive energies of 22 transition metals missed by 0.4 eV per atom on average, and a compound carries its elements' errors in proportion.", "A label such as K1 counts that element's sites, in the structure's order.", "Our list of phases has no other structure of this formula, so none was compared.", "The gap in r²SCAN is typically 20 to 30% too narrow, by our tests."], "values": {"formation_energy_eV_per_atom": -2.077, "energy_above_hull_meV_per_atom": 8, "cohesive_energy_eV_per_atom": 4.78, "band_gap_eV": 2.31, "gap_is_direct": false, "least_direct_gap_eV": 2.79, "density_g_per_cm3": 2.82, "volume_Å3_per_atom": 23.96, "magnetic_order": "none", "dimensions_of_bonding": 3, "is_polar": false, "nearest_neighbours_Å": {"Sc–S": 2.63, "Y–S": 2.74, "K–S": 3.1}, "neighbours": {"K1": "6 S (2 at 3.10 and 4 at 3.19 Å) [KS₆ octahedron, angles 75 to 105°]", "K2": "6 S (2 at 3.11, 2 at 3.17 and 2 at 3.19 Å) [KS₆ octahedron, angles 75 to 105°]", "Y": "6 S at 2.74 Å [YS₆ octahedron, angles 85 to 95°]", "Sc": "6 S at 2.63 Å [ScS₆ octahedron, angles 84 to 93°]", "S1": "2 Sc at 2.63 Å, 1 Y at 2.74 Å and 3 K (1 at 3.10 and 2 at 3.17 Å)", "S2": "2 Sc at 2.63 Å, 1 Y at 2.74 Å and 3 K (1 at 3.11 and 2 at 3.19 Å)"}, "shortest_distances_of_other_pairs_Å": {"K–K": 3.85, "Sc–Sc": 3.9, "Y–Sc": 3.9}, "lowest_mixture_of_other_formulas": [{"formula": "KScS2", "space_group": "R-3m", "share_of_atoms": 0.667, "formation_energy_eV_per_atom": -2.033}, {"formula": "KYS2", "space_group": "R-3m", "share_of_atoms": 0.333, "formation_energy_eV_per_atom": -2.189, "structure_is_from": "the Materials Project"}], "energy_above_that_mixture_meV_per_atom": 8}, "structure": {"cell": {"a": 6.754, "b": 11.7, "c": 7.62, "beta": 107.21}, "sites": [["K", "2a", 0, 0, 0], ["K", "4g", 0, 0.3355, 0], ["Y", "2d", 0, 0.5, 0.5], ["Sc", "4h", 0, 0.1669, 0.5], ["S", "4i", 0.2195, 0, 0.6958], ["S", "8j", 0.2384, 0.3271, 0.6963]], "relaxed_in": "r²SCAN", "before_relaxation": {"source": "a calculated one from the Alexandria database", "space_group": "C2/m", "cell": {"a": 6.781, "b": 11.745, "c": 7.665, "beta": 107.18}, "sites": [["K", "2a", 0, 0, 0], ["K", "4g", 0, 0.3353, 0], ["Y", "2d", 0, 0.5, 0.5], ["Sc", "4h", 0, 0.1669, 0.5], ["S", "4i", 0.2191, 0, 0.6951], ["S", "8j", 0.2382, 0.327, 0.6955]]}}, "notes_on_the_results": {"notes": ["Through its 6 S, Y shares edges with 6 Sc. Through its 6 S, Sc shares edges with 3 Y and 3 Sc. That count leaves out K.", "The formation energy is relative to bcc K, hcp Y (ferromagnetic in r²SCAN, unlike the real metal; the moments lower that metal by about 40 meV per Y atom), hcp Sc (ferromagnetic in r²SCAN, unlike the real metal; the moments lower that metal by about 40 meV per Sc atom) and orthorhombic S₈.", "No moments survive from a start with parallel spins.", "The band gap is indirect, from Γ to the zone-boundary point k = (0, 1, 0). The least direct gap lies at a point near k = (0, 0.89, 0). Here k is in the reciprocal axes of the conventional cell."]}, "run_times": {"relaxation_and_ground_state": ["The learned potential PET-MAD, first guess at the structure, which DFT may not use (12 atoms): 11 s on 4 vCPUs (AMD EPYC).", "r²SCAN single point (12 atoms, 40 k-points, spin-polarised): 20 s on 4 vCPUs (Intel Xeon).", "r²SCAN single point (12 atoms, 180 k-points): 12 s on 16 vCPUs (Intel Xeon).", "r²SCAN relaxation (12 atoms, 40 k-points, 4 steps): 7 s on 16 vCPUs (Intel Xeon).", "r²SCAN single point with band energies (12 atoms, 40 k-points, bands at 76 k-points): 8 s on 16 vCPUs (Intel Xeon).", "r²SCAN single point with band energies, 2 runs (12 atoms, 40 k-points): 14 s (bands at 18 k-points) and 18 s (bands at 34 k-points) on 4 vCPUs (Intel Xeon).", "Together these used 11 vCPU-minutes."]}}